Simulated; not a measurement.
{"formula": "Hf3TiIn2C2", "space_group": "P3m1", "property": "relaxed structure and formation energy", "method": {"name": "r²SCAN", "program": "dft", "known_error": "On alloys and other crystals with few anions or none in our tests, it missed measured formation enthalpies by 0.05 eV per atom and volumes by 1.5% on average. Its competing phases and elements may have used any of our builds. Put on one zero, their energies agreed within 0.13 meV per atom in nine of ten, but about one magnetic run in fifty ended in another state."}, "notes": ["A learned potential took the relaxation's first steps, and DFT finished it. No distortion of lower symmetry was looked for, except any that an order of spins or orbitals brings, so the crystal may be unstable against one.", "The values with spin–orbit coupling rest on a further run, with no atom moved. All the others leave it out.", "The hull is built from a list of measured and predicted phases of these elements, in the same method. Most of those were relaxed by a learned potential and then loosely by DFT, which in a few left the potential's cell as it was.", "In our tests the cohesive energies of 22 transition metals missed by 0.4 eV per atom on average, and a compound carries its elements' errors in proportion.", "The states at the Fermi level are averaged over about 0.1 eV.", "A label such as Hf1 counts that element's sites, in the structure's order.", "Our list of phases has no other structure of this formula, so none was compared."], "structure": {"cell": {"a": 3.274, "c": 14.627}, "sites": [["Hf", "1a", 0, 0, 0], ["Hf", "1a", 0, 0, 0.3413], ["Hf", "1b", "1/3", "2/3", 0.5092], ["Ti", "1b", "1/3", "2/3", 0.8426], ["In", "1a", 0, 0, 0.6806], ["In", "1b", "1/3", "2/3", 0.1707], ["C", "1c", "2/3", "1/3", 0.425], ["C", "1c", "2/3", "1/3", 0.9156]], "relaxed_in": "r²SCAN", "before_relaxation": {"source": "a calculated one, made by putting other elements into a structure from the Materials Project or the Crystallography Open Database and relaxing it with the learned potential PET-OMat", "space_group": "P3m1", "cell": {"a": 3.285, "c": 14.706}, "sites": [["Hf", "1a", 0, 0, 0], ["Hf", "1a", 0, 0, 0.3417], ["Hf", "1b", "1/3", "2/3", 0.5093], ["Ti", "1b", "1/3", "2/3", 0.8437], ["In", "1a", 0, 0, 0.6813], ["In", "1b", "1/3", "2/3", 0.171], ["C", "1c", "2/3", "1/3", 0.4254], ["C", "1c", "2/3", "1/3", 0.9164]]}}, "values": {"formation_energy_eV_per_atom": -0.797, "energy_above_hull_meV_per_atom": 16, "cohesive_energy_eV_per_atom": 6.27, "band_gap_eV": 0.0, "states_at_fermi_level_per_eV_per_atom": 0.25, "unenhanced_sommerfeld_coefficient_mJ_per_K2_per_mol_of_atoms": 0.58, "density_g_per_cm3": 10.23, "volume_Å3_per_atom": 16.98, "magnetic_order": "none", "formation_energy_with_spin_orbit_eV_per_atom": -0.8, "band_gap_with_spin_orbit_eV": 0.0, "states_at_fermi_level_with_spin_orbit_per_eV_per_atom": 0.25, "dimensions_of_bonding": 3, "is_polar": true, "nearest_neighbours_Å": {"Ti–C": 2.17, "Hf–C": 2.25, "Ti–In": 3.03, "Hf–In": 3.13}, "neighbours": {"Hf1": "3 C at 2.26 Å, 3 Ti at 2.98 Å, 3 In at 3.13 Å and 6 Hf at 3.27 Å", "Hf2 and Hf3": "3 C at 2.25 to 2.26 Å, 9 Hf at 3.10 to 3.27 Å and 3 In at 3.13 to 3.14 Å", "Ti": "3 C at 2.17 Å, 3 Hf at 2.98 Å, 3 In at 3.03 Å and 6 Ti at 3.27 Å", "In1": "3 Ti at 3.03 Å, 3 Hf at 3.14 Å and 6 In at 3.27 Å [anticuboctahedron]", "In2": "6 Hf at 3.13 Å and 6 In at 3.27 Å [anticuboctahedron]", "C1": "6 Hf (3 at 2.25 and 3 at 2.26 Å) [CHf₆ octahedron, angles 87 to 93°]", "C2": "3 Ti at 2.17 Å and 3 Hf at 2.26 Å [CTi₃Hf₃ octahedron, angles 85 to 98°]"}, "lowest_mixture_of_other_formulas": [{"formula": "Hf2InC", "space_group": "P6_3/mmc", "share_of_atoms": 0.75, "formation_energy_eV_per_atom": -0.819, "structure_is_from": "the Materials Project"}, {"formula": "Ti2InC", "space_group": "P6_3/mmc", "share_of_atoms": 0.25, "formation_energy_eV_per_atom": -0.794, "structure_is_from": "the Materials Project"}], "energy_above_that_mixture_meV_per_atom": 16}, "notes_on_the_results": {"notes": ["Through its 3 C, Hf1 shares edges with 3 Ti, and corners with 6 Hf (Hf–C–Hf 93°) and 3 Ti. Through their 3 C, Hf2 and Hf3 each share edges with 3 Hf, and corners with 9 Hf (Hf–C–Hf 93 to 180°). Through its 3 C, Ti shares edges with 3 Hf, and corners with 3 Hf and 6 Ti (Ti–C–Ti 98°). That count leaves out In.", "The formation energy is relative to hcp Hf, ω-Ti (lower in r²SCAN than its usual form), tetragonal In and graphite.", "No lower state came from starting with parallel or opposed spins."]}, "run_times": {"relaxation_and_ground_state": ["The learned potential PET-MAD, first guess at the structure, which DFT may not use (8 atoms): 10 s on 4 vCPUs (Intel Xeon).", "r²SCAN single point, 6 runs (8 atoms): from 6 s (324 k-points, light settings) to 28 s (288 k-points, light settings) on 4 vCPUs, summing to 97 s.", "r²SCAN single point, 2 runs: 3 s (8 atoms, 900 k-points) and 4 s (16 atoms, 144 k-points, spin-polarised, light settings) on one H100 GPU.", "r²SCAN single point, 2 runs (16 atoms, spin-polarised, light settings): 17 s (144 k-points) and 22 s (162 k-points) on 16 vCPUs.", "r²SCAN relaxation (8 atoms, 288 k-points, 5 steps): 15 s on 4 vCPUs (Intel Xeon 6975P-C).", "r²SCAN single point with band energies (8 atoms, 432 k-points, bands at 221 k-points): 15 s on 16 vCPUs (Intel Xeon).", "r²SCAN single point with density of states (8 atoms, 162 k-points, 1,296-point k-mesh for the density of states): 26 s on 4 vCPUs (Intel Xeon 6975P-C).", "r²SCAN+SOC single point with density of states (8 atoms, 162 k-points, 1,296-point k-mesh for the density of states): 20 s on 16 vCPUs (AMD EPYC).", "Together these used 30 vCPU-minutes and 7 s of an H100."]}}